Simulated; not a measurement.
{"series": "As in place of Te at the dislocations of CdTe", "what_changes": "the dislocation", "about": "These values are gathered from the members' own records, and the series may have further members that aren't given here. A pair of members is compared in the methods that have both. The methods disagree on it if two put it in opposite orders, each by more than any stated margin, and it's otherwise too close to tell if one is within that margin. Signs are counted likewise. A percentage is null where the mean size is within the margin. Agreement between methods doesn't show that they're right.", "quantities": [{"quantity": "the binding energy at the best place found, with the Fermi level at mid-gap unless a note says otherwise, in eV (positive for attraction)", "methods_and_checks": ["Plane-wave PAW DFT, on periodic arrays of dislocations 1 to 4 nm apart. r²SCAN relaxed the structures, and the other methods are single points. This kind of calculation missed its small check against measurements. In Si, r²SCAN binds neutral O 44% and neutral B 90% more strongly than measured, and neutral Au 53% more weakly, though measurements average over sites. A weaker check of sites, mostly against images of nitride alloys, passed with 9 of 10: in eight cases in GaN, AlN and diamond (four from one experiment) r²SCAN puts the solute on the observed side of the core, as its size alone would, and in GaN it picks the dislocation that gathers more Al, but not the one that gathers more Mg. Binding energies in other hosts, and the charge levels, are unchecked."], "members": [{"member": "30° Shockley partial (Cd core)", "note": "Its charge is −1 at the core and −1 in the perfect crystal. Its record lists doubts."}, {"member": "30° Shockley partial (Te core)", "note": "Its charge is +1 at the core and −1 in the perfect crystal. Its Fermi level is 57% of the way up the gap. Its record lists doubts.", "dielectric-dependent r²SCAN hybrid": 0.5}, {"member": "Frank partial of interstitial type (Cd core)", "note": "Its charge is +1 at the core and −1 in the perfect crystal. Its Fermi level is 65% of the way up the gap. Its record lists doubts.", "r²SCAN": 0.46, "HSE06": 0.58, "dielectric-dependent r²SCAN hybrid": 0.32}, {"member": "Frank partial of interstitial type (Te core)", "note": "Its charge is −1 at the core and −1 in the perfect crystal. Its record lists doubts.", "r²SCAN": 0.84, "HSE06": 0.9, "dielectric-dependent r²SCAN hybrid": 0.9}, {"member": "perfect screw dislocation (shuffle set)", "note": "Its charge is −1 at the core and −1 in the perfect crystal.", "r²SCAN": 0.08, "HSE06": 0.11, "dielectric-dependent r²SCAN hybrid": 0.1}]}]}